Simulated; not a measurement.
{"formula": "CaIr2Ge2", "space_group": "P4/nmm", "property": "optical response and colour of a metal", "method": {"name": "r²SCAN", "program": "dft", "known_error": "In our tests on 21 metals, its reflectance near 633 nm missed the measured one by 4 percentage points in the median, but by 19 to 28 in copper, TiN and AuAl₂, and in an earlier test by 38 in VN."}, "notes": ["The spectrum is that of independent particles, without local fields or spin–orbit coupling. The free electrons' damping isn't calculated, but taken as 0.1 eV. The transitions between bands are smeared by 0.1 eV, and their lifetimes, which would smooth peaks and dips, are left out.", "A reflectance is a flat surface's at normal incidence, and the colour is that of its mirror reflection in daylight. They and ε are means over polarisations. The film is free-standing and has that mean ε, and the sunlight is AM1.5G. The sphere is far smaller than the wavelength, and a value for a range is a mean over photon energy.", "The lowest plasmon is taken as the first energy at which ε₁ rises through zero with an ε₂ under 2, or under 5 if that zero is sharp. The strongest peak of energy loss can lie far higher. Over 8 eV ε₁ often grazes zero, so the plasmon can be many eV wide, and another zero could have counted. Its energy hasn't been tested against measurement."], "caution": "The crystal's structure or ground state is in some doubt; see the notes after the results.", "structure": {"origin_choice": 2, "cell": {"a": 4.202, "c": 10.18}, "sites": [["Ca", "2c", 0.25, 0.25, 0.2479], ["Ir", "2a", 0.75, 0.25, 0], ["Ir", "2c", 0.25, 0.25, 0.6289], ["Ge", "2b", 0.75, 0.25, 0.5], ["Ge", "2c", 0.25, 0.25, 0.871]], "relaxed_in": "r²SCAN", "starting_structure": "a calculated one from the Alexandria database"}, "values": {"unscreened_plasma_energy_of_free_electrons_eV": 4.04, "least_unscreened_plasma_energy_over_polarisations_eV": 2.19, "polarisation_of_plasmon_and_onset": "across c", "lowest_plasmon_eV": 18.52, "interband_onset_eV": null, "reflectance_percent": {"450 nm": 49, "550 nm": 52, "633 nm": 60, "650 nm": 59}, "permittivity_at_633_nm": {"ε1": -5.8, "ε2": 17}, "interband_ε2": {"0.5 eV": 52, "0.75 eV": 47, "1 eV": 36, "1.25 eV": 28, "1.5 eV": 28, "2 eV": 15, "3 eV": 9.9, "5 eV": 6.0}, "plasmonic_quality_−ε1/ε2_at_633_nm": 0.35, "colour_CIELAB": {"L*": 78, "a*": 4, "b*": 4, "C*": 6}, "sunlight_absorbed_by_an_opaque_piece_percent": 41, "daylight_through_a_10_nm_film_percent": 31, "width_of_hyperbolic_range_eV": 0.0, "absorption_of_a_small_sphere_in_water_um2_per_um3": {"400 to 700 nm": 21, "700 to 1350 nm": 5.5}, "mean_interband_ε2_from_800_to_2500_nm": 37}, "ground_state": {"method": "r²SCAN", "program": "dft", "energy_above_hull_meV_per_atom": 41, "magnetic_order": "none"}, "notes_on_the_results": {"notes": ["The free electrons' plasma energy is 4.04 eV (4.7 across c and 2.2 along c). The plasmon is given for light polarised across c, where the crystal conducts best. That polarisation's ε₁ first rises through zero at 1.39 eV, but with an ε₂ of 20 that is too damped to count as a plasmon. The lowest zero that is sharp, or has little loss, is the plasmon at 18.52 eV.", "Up to 8 eV, the mean ε₂ of the transitions between bands has a local peak of 7.4 at 7.0 eV. For light polarised across c, the ε₂ of the transitions between bands is already over 1 at 0.3 eV, the lowest energy that is looked at, so no onset is given. A clear window, in which it stays under 1 just above the plasmon, is looked for only where the plasmon lies under 5 eV.", "At 633 nm, by axis, ε is −1.8 + 18i across c and −14 + 14i along c. Depending on the polarisation, it reflects 54% across c and 71% along c, a contrast of 18 points by the unrounded values.", "The absorption of a small sphere of it in water has no strong, clear peak between 0.5 and 5 eV, but rises to 54 μm² per μm³ by 5 eV. The sphere's plasmon needs ε₁ near −3.5 and a small ε₂.", "From 0.3 eV, the lowest energy that is looked at, to 1.30 eV, ε₁ is negative for one polarisation and positive for another, and that is the widest of several such stretches. But to count as hyperbolic it has to be larger in size than ε₂ in both, and no such range is 0.05 eV wide. Within that stretch it comes nearest at 0.72 eV, where ε is −25 + 48i across c and 21 + 58i along c.", "The remaining notes are on the crystal's structure and ground state.", "The crystal lies 41 meV per atom above another structure of this formula, one from the Materials Project in space group I4/mmm."]}, "run_times": {"this_property": ["r²SCAN single point with independent-particle optics (10 atoms, 300 k-points, 75-point k-mesh for the optics, 159 bands, k·p interpolation between the k-points): 2.3 min on 4 vCPUs (Intel Xeon)."]}}